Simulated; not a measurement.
{"formula": "C5H13ClN2O2", "space_group": "P2_1", "property": "Bader charges", "method": {"name": "r²SCAN+rVV10, with Bader's analysis of the density", "program": "our DFT code", "known_error": "In our tests on over 100 crystals, our DFT code's and VASP's mean charges of an element differed by 0.01 e in the median, and by about 0.3 e at most, in perchlorates, where our DFT code's match a calculation with all the electrons."}, "notes": ["Sites are numbered by element in the order of the structure's list, and are given only where an element's atoms differ by 0.05 e or more.", "A Bader charge is not an oxidation state: in a salt it's usually smaller, and in an alloy it also counts how the atoms share the space.", "Our own script averages the atoms' charges, and gives any maximum of the density on a bond between two like atoms of a non-metal or metalloid to those atoms.", "The remaining notes are on the crystal's structure and ground state.", "In a crystal of molecules, the gap in r²SCAN+rVV10 was typically 35 to 45% narrower than by G₀W₀ in our tests."], "values": {"mean_charges_e": {"C": 0.47, "H": 0.25, "O": -1.28, "N": -1.16, "Cl": -0.78}, "charges_of_unlike_sites_e": {"C1": 0.02, "C2": 1.75, "C3": 0.29, "C4": 0.31, "C5": 0.01, "H1": 0.05, "H2": 0.47, "H3": 0.02, "H4": 0.04, "H5": 0.51, "H6": 0.48, "H7": 0.07, "H8": 0.07, "H9": 0.51, "H10": 0.05, "H11": 0.02, "H12": 0.52, "H13": 0.48}, "mean_basin_volumes_Å3": {"C": 7.1, "H": 4.7, "O": 16.3, "N": 12.8, "Cl": 35.2}}, "structure": {"cell": {"a": 4.952, "b": 7.889, "c": 9.883, "beta": 96.97}, "sites": [["C", "2a", 0.0234, 0, 0.2423], ["C", "2a", 0.076, 0.2134, 0.5022], ["C", "2a", 0.1374, 0.8447, 0.1794], ["C", "2a", 0.1614, 0.274, 0.366], ["C", "2a", 0.2531, 0.1225, 0.287], ["H", "2a", 0.0082, 0.8394, 0.6933], ["H", "2a", 0.0083, 0.6089, 0.1083], ["H", "2a", 0.079, 0.4618, 0.6707], ["H", "2a", 0.13, 0.5608, 0.8311], ["H", "2a", 0.1647, 0.1834, 0.7667], ["H", "2a", 0.2275, 0.2616, 0.9271], ["H", "2a", 0.2244, 0.8749, 0.086], ["H", "2a", 0.2948, 0.7855, 0.2509], ["H", "2a", 0.3367, 0.5063, 0.4347], ["H", "2a", 0.341, 0.1702, 0.198], ["H", "2a", 0.4165, 0.0575, 0.3516], ["H", "2a", 0.4424, 0.8364, 0.5559], ["H", "2a", 0.4446, 0.4299, 0.2941], ["O", "2a", 0.1755, 0.6925, 0.4936], ["O", "2a", 0.2616, 0.1825, 0.5966], ["N", "2a", 0.0785, 0.2153, 0.8544], ["N", "2a", 0.3917, 0.3953, 0.3888], ["Cl", "2a", 0.403, 0.468, 0.0772]], "relaxed_in": "r²SCAN+rVV10", "starting_structure": "a measured one from the Crystallography Open Database"}, "ground_state": {"method": "r²SCAN+rVV10", "program": "our DFT code", "energy_above_hull_meV_per_atom": 81, "magnetic_order": "none"}, "run_times": {"this_property": ["Our DFT code, r²SCAN+rVV10 single point with Bader charges (46 atoms, 108 k-points): 23 s on 16 vCPUs (AMD EPYC)."]}}